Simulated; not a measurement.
{"formula": "Bi4Ti3O12", "space_group": "I4/mmm", "property": "effective masses", "method": {"name": "r²SCAN without spin–orbit coupling or phonons, as the bare bands' conductivity masses, averaged over each edge's carriers at 300 K", "program": "The DFT code and BoltzTraP2 26.3.1", "known_error": "Without spin–orbit coupling, masses in compounds of Tl, Pb, Bi, Po or At can be far off, and in our tests on two lead chalcogenides were about four times the measured ones or more."}, "notes": ["A carrier's mass is the harmonic mean over directions.", "The distance to the next band is the least at one k-point, among the states within 0.1 eV of the edge.", "Spin–orbit coupling on its heavy atoms can change the masses markedly.", "Values are capped at 50 mₑ. A heavier mass is only rough, and the interpolation's noise can make it far too light.", "Coordinates of k are in the reciprocal axes of the conventional cell.", "The remaining notes are on the crystal's structure and ground state.", "The gap in r²SCAN is typically 20 to 30% too narrow, by our tests.", "With spin–orbit coupling a gap in r²SCAN is usually too narrow, so it needn't be nearer the real one than the gap without."], "values": {"electron_mass_mₑ": 0.93, "electron_masses_by_direction_mₑ": {"in the ab plane": 0.64, "along c": 10}, "electron_density_of_states_mass_mₑ": 2.3, "effective_density_of_conduction_states_at_300_K_per_cm3": 9e+19, "conduction_bottom_at": "Γ", "distance_to_the_next_conduction_band_eV": 0.0, "hole_mass_mₑ": 1.5, "hole_masses_by_direction_mₑ": {"in the ab plane": 1.0, "along c": "over 50"}, "hole_density_of_states_mass_mₑ": 1.9, "effective_density_of_valence_states_at_300_K_per_cm3": 6.7e+19, "valence_top_at": "zone-boundary point k = (0.5, 0.5, 0)", "distance_to_the_next_valence_band_eV": 0.44}, "structure": {"cell": {"a": 3.811, "c": 32.764}, "sites": [["Bi", "4e", 0, 0, 0.2886], ["Bi", "4e", 0, 0, 0.4332], ["Ti", "2a", 0, 0, 0], ["Ti", "4e", 0, 0, 0.128], ["O", "4c", 0, 0.5, 0], ["O", "4d", 0, 0.5, 0.25], ["O", "4e", 0, 0, 0.0598], ["O", "4e", 0, 0, 0.1822], ["O", "8g", 0, 0.5, 0.1156]], "relaxed_in": "r²SCAN", "starting_structure": "a calculated one from the Materials Project"}, "ground_state": {"method": "r²SCAN", "program": "dft", "energy_above_hull_meV_per_atom": 58, "magnetic_order": "none"}, "notes_on_the_results": {"notes": ["Two bands meet at the conduction bottom.", "Holes, whose edge lies at the zone-boundary point k = (0.5, 0.5, 0): 1.02 mₑ in the ab plane and over 100000 along c, with a harmonic mean of 1.53. Their density-of-states mass, with all bands and valleys, is 1.92 mₑ. At the edge's own wavevector, the next band lies 0.54 eV lower. Among the states within 0.1 eV of the edge, that vertical distance falls to about 0.44 eV.", "The remaining notes are on the crystal's structure and ground state.", "The crystal lies 58 meV per atom above another structure of this formula, one from the Materials Project in space group Pc."]}, "run_times": {"this_property": ["r²SCAN single point with band energies, 3 runs (19 atoms, 49 k-points): from 11 s (bands at 2 k-points) to 20 s (bands at 35 k-points) on 4 vCPUs (AMD EPYC), summing to 48 s.", "r²SCAN single point with band energies, 4 runs (19 atoms, 49 k-points): from 15 s (bands at 139 k-points) to 35 s (bands at 320 k-points) on 16 vCPUs, summing to 96 s.", "BoltzTraP2, band interpolation and Boltzmann transport (19 atoms, 6 bands, 268 irreducible k-points): 9 s on 4 vCPUs (AMD EPYC).", "Together these used 29 vCPU-minutes."]}}